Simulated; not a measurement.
{"formula": "LaCo2Ni3", "space_group": "Cmmm", "property": "relaxed structure and formation energy", "method": {"name": "r²SCAN", "program": "dft", "known_error": "On magnetic metals in our tests, it missed measured formation enthalpies by 0.08 eV per atom and volumes by 2% on average. Its competing phases and elements may have used any of our builds. Put on one zero, their energies agreed within 0.13 meV per atom in nine of ten, but about one magnetic run in fifty ended in another state."}, "notes": ["A learned potential took the relaxation's first steps, and DFT finished it. No distortion of lower symmetry was looked for, except any that an order of spins or orbitals brings, so the crystal may be unstable against one.", "The hull is built from a list of measured and predicted phases of these elements, in the same method. Most of those were relaxed by a learned potential and then loosely by DFT, which in a few left the potential's cell as it was.", "In our tests the cohesive energies of 22 transition metals missed by 0.4 eV per atom on average, and a compound carries its elements' errors in proportion.", "The states at the Fermi level are averaged over about 0.1 eV.", "A label such as Ni1 counts that element's sites, in the structure's order.", "The formation energy is relative to double hcp La, ferromagnetic fcc Co (lower in r²SCAN than its usual form) and ferromagnetic fcc Ni.", "r²SCAN puts the magnetic metals Cr, Fe and Co too low in energy beside many of their compounds, so one that has been made can seem unstable, most of all where that element is among its competing phases. In our tests, the formation energies of CoSb, Co₂P, Zr₂Co, HfCo₂, FeGe, FeSi and Cr₃Si lay about 0.1 to 0.2 eV per atom above measured ones, but those of Pt's alloys with Cr or Fe (CrPt₃, FePt, FePt₃ and Fe₃Pt) lay about as far below.", "r²SCAN can give a metal moments that are too large, or that the real one lacks, and can choose the wrong order."], "caution": "Some of these results are doubtful; see the notes after them.", "values": {"formation_energy_eV_per_atom": -0.125, "energy_above_hull_meV_per_atom": 51, "cohesive_energy_eV_per_atom": 4.68, "band_gap_eV": 0.0, "states_at_fermi_level_per_eV_per_atom": 0.54, "unenhanced_sommerfeld_coefficient_mJ_per_K2_per_mol_of_atoms": 1.28, "density_g_per_cm3": 8.29, "volume_Å3_per_atom": 14.44, "magnetic_order": "ferromagnetic", "kind_of_order_is_decided_in_this_method": true, "net_moment_μB_per_formula_unit": 4.39, "dimensions_of_bonding": 3, "is_polar": false, "nearest_neighbours_Å": {"Co–Co": 2.4, "Co–Ni": 2.4, "La–Ni": 2.89}, "neighbours": {"La": "10 Ni (2 at 2.89, 4 at 2.91 and 4 at 3.11 Å), 8 Co at 3.25 Å and 2 La at 3.98 Å", "Co": "2 Co at 2.40 Å, 6 Ni (4 at 2.40 and 2 at 2.57 Å) and 4 La at 3.25 Å [icosahedron]", "Ni1": "4 Co at 2.57 Å, 4 Ni at 2.59 Å and 4 La at 3.11 Å [distorted icosahedron]", "Ni2": "4 Co at 2.40 Å, 4 Ni (2 at 2.59 and 2 at 2.70 Å) and 3 La (1 at 2.89 and 2 at 2.91 Å)"}, "lowest_mixture_of_other_formulas": [{"formula": "La2Ni7", "space_group": "P6_3/mmc", "share_of_atoms": 0.441, "formation_energy_eV_per_atom": -0.257, "structure_is_from": "the Materials Project"}, {"formula": "Co", "share_of_atoms": 0.333}, {"formula": "La7Ni16", "space_group": "I-42m", "share_of_atoms": 0.226, "formation_energy_eV_per_atom": -0.278, "structure_is_from": "the Materials Project"}], "energy_above_that_mixture_meV_per_atom": 51}, "structure": {"cell": {"a": 4.792, "b": 9.091, "c": 3.979}, "sites": [["La", "2a", 0, 0, 0], ["Co", "4f", 0.25, 0.25, 0.5], ["Ni", "2c", 0.5, 0, 0.5], ["Ni", "4i", 0, 0.3184, 0]], "relaxed_in": "r²SCAN", "before_relaxation": {"source": "a guess, made by putting other elements into another crystal's structure, and relaxing or resizing it with learned potentials", "space_group": "Cmmm", "cell": {"a": 4.821, "b": 8.932, "c": 3.957}, "sites": [["La", "2a", 0, 0, 0], ["Co", "4f", 0.25, 0.25, 0.5], ["Ni", "2c", 0.5, 0, 0.5], ["Ni", "4i", 0, 0.3242, 0]]}}, "notes_on_the_results": {"notes": ["Learned potentials relaxed some other structures of this formula and put them higher, and DFT didn't calculate them, so one may still be lower. The nearest is in space group P6/mmm, and is estimated to lie about 55 meV per atom higher.", "The relaxed crystal is itself among the listed phases, one built by analogy with a form of LaNi₃Rh₂."]}, "run_times": {"relaxation_and_ground_state": ["The learned potential PET-OMat, first guess at the structure, which DFT may not use (6 atoms): 13 s on 4 vCPUs (AMD EPYC).", "r²SCAN single point, 9 runs (6 atoms): from 9 s (504 k-points, light settings) to 44 s (504 k-points, spin-polarised, light settings) on 4 vCPUs (Intel Xeon), summing to 3.5 min.", "r²SCAN single point, 10 runs (spin-polarised): from 10 s (12 atoms, 288 k-points, light settings) to 95 s (24 atoms, 256 k-points) on 16 vCPUs (Intel Xeon), summing to 5.4 min.", "r²SCAN relaxation, 4 runs (spin-polarised): from 12 s (6 atoms, 504 k-points, 5 steps) to 51 s (24 atoms, 100 k-points, 5 steps) on 16 vCPUs (Intel Xeon), summing to 1.9 min.", "r²SCAN single point with band energies (6 atoms, 1,024 k-points, bands at 393 k-points, spin-polarised): 23 s on 16 vCPUs (Intel Xeon).", "Together these used 2.3 vCPU-hours."]}}